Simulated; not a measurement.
{"property": "how strain changes a hop's barrier", "host": "bixbyite In2O3", "formula": "In2O3", "defect": "an interstitial N", "symbol": "N_i", "method": "Plane-wave PAW DFT, in a supercell of 160 sites with one k-point away from Γ, Gaussian smearing of 0.01 eV and no symmetry, at 0 K and without vibrations, dispersion or spin–orbit coupling. The starts are the lowest form and the highest saddle of the lowest path for long-range travel that a search with elastic bands had found in r²SCAN, without strain and with an older build. r²SCAN relaxed the atoms to 0.005 eV/Å without strain, and to 0.01 at each strain of the series. The saddle, to twice those forces, came from a minimum-mode search that tested its curvature and order once but not its ends, and was mostly followed by relaxations across that mode and our own Newton steps along it. HSE06 and PBEsol each moved the atoms again, without strain. Each method has its own lattice and elastic constants, and its cutoff's middle is 570 eV in r²SCAN, 510 eV in HSE06 and 510 eV in PBEsol. Each relaxed cell was searched for lower electronic states. A strained one starts from the unstrained structure and magnetic order, so another form may come lower under strain. Dipoles come from the stress less the perfect supercell's, averaged over the defect's own symmetry. Charged formation energies have Kumagai and Oba's correction, with r²SCAN's static permittivity and its slope in the strain. Their dipoles take the band edge's own slope, in place of the program's estimated offset. A barrier is a plain difference of energies.", "known_error": "This kind missed its check against measurements. The main methods missed five measured migration volumes, all small, by 93% of their mean size on average. Only one was in a host with a gap, germanium, where r²SCAN has the right sign but over twice the size. No saddle's anisotropy was checked. A migration volume can depend on the supercell's size, mostly in oxides and Ge. In r²SCAN a larger supercell changed 13 of 77 migration volumes by over 10% and 0.5 Å³, with a median of 19% among those. Ten of them were among the 32 in oxides, and two among the five in Ge.", "definitions": "Strain and stress are positive in tension. The conventional cell's a lies along x and its b in the plane of x and y, and tensors are listed as xx, yy, zz, yz, xz and xy. The elastic dipole is minus the formation energy's slope in the strain, with the atoms' chemical potentials fixed. The relaxation volume is that energy's slope in the pressure, where 1 Å³ is 6.24 meV/GPa. It's the crystal's change of volume at a fixed number of sites. An atom's listed neighbours are only its nearest, and may leave out bonds that are over about a tenth longer. A charged defect's values depend on where its electrons go, and have the Fermi level tied to the valence band's top unless they name the conduction band. Where a strain splits either edge, dipoles and slopes take its mean. The barrier is the saddle's energy over the lowest form's, which needn't lie beside it, and leaves out the defect's formation. The migration dipole is the saddle's less the mean over the lowest form's orientations, and a positive migration volume means that pressure raises the barrier. Under biaxial strain the crystal is a film on the named plane with a free face, and under uniaxial stress a bar along the named direction with free sides, both by linear elasticity. Slopes are for the printed orientation under each equivalent plane or direction. The series takes at each sign the one that lowers the energy most, as if the defect could turn, and does so for the form and the saddle separately, so it gives the easiest copy of this hop, which needn't be enough for long-range travel. The barrier's slopes hold only while a strain splits the lowest form's orientations by less than kT.", "notes": ["Another saddle on the path lay within 0.15 eV of this one, and could become the highest under strain.", "This charge needn't be the stable one at a given Fermi level."], "host_crystal": {"space_group": "Ia-3", "a_b_c_Å": {"r²SCAN": [10.157, 10.157, 10.157], "HSE06": [10.139, 10.139, 10.139], "PBEsol": [10.161, 10.161, 10.161]}, "volume_per_atom_Å3": {"r²SCAN": 13.1, "HSE06": 13.03, "PBEsol": 13.11}, "bulk_modulus_GPa": {"r²SCAN": 169, "HSE06": 171, "PBEsol": 159}, "elastic_constants_in_r²SCAN_GPa": {"C11": 254, "C12": 127, "C44": 65}, "band_gap_eV": {"r²SCAN": 1.67, "HSE06": 2.64, "PBEsol": 1.04}, "gap_under_pressure_meV_per_GPa": {"r²SCAN": 33.7, "HSE06": 37.1, "PBEsol": 33.1}}, "lowest_form": {"charge": 3, "net_spin_μB": 0, "structure_in_r²SCAN": {"point_group_within_0.1_Å": "2", "in_words": "One N lies between the sites, with 2 O at 1.27 Å. The host's other largest moves are In by 0.50 Å, O by 0.47 Å and O by 0.47 Å.", "nearest_atoms_Å": ["N 0.00 0.00 0.00", "O 0.89 0.56 0.71", "O -0.89 -0.56 0.71", "In 0.00 0.00 2.74"]}, "Bader_charges_and_volumes_in_r²SCAN": "N +0.50 e and 7.4 Å³; the perfect host's In +1.96 e and 12.3 Å³; the perfect host's O -1.30 e and 13.6 Å³", "elastic_dipole_eV": {"r²SCAN": [18.2, 16.5, 20.7, 0.0, 0.0, -0.7], "HSE06": [18.9, 16.8, 21.4, 0.0, 0.0, -1.1], "PBEsol": [18.0, 15.9, 20.5, 0.0, 0.0, -0.6]}, "relaxation_volume_Å3": {"r²SCAN": 17.5, "HSE06": 17.8, "PBEsol": 18.2}, "relaxation_volume_with_the_Fermi_level_at_the_conduction_band_Å3": {"r²SCAN": 33.7, "HSE06": 35.6, "PBEsol": 34.1}}, "saddle": {"charge": 3, "net_spin_μB": 0, "structure_in_r²SCAN": {"point_group_within_0.1_Å": "1", "in_words": "One N lies between the sites, with 2 O at 1.36 Å. One In has 3 O at 2.05 to 2.06 Å and 3 O at 2.32 to 2.41 Å, and lies 0.83 Å from a site of In, which in the perfect crystal has 6 neighbours at a mean 2.18 Å. The host's other largest moves are O by 0.71 Å, O by 0.68 Å and O by 0.34 Å.", "nearest_atoms_Å": ["In -0.73 -0.74 -0.71", "N 0.73 0.74 0.71", "O -0.60 0.90 0.92", "O 0.98 0.88 -0.61", "O 0.97 -0.95 0.97", "O 0.74 -1.67 -1.79", "O -1.75 -1.73 0.76", "O -1.74 0.76 -1.71"]}, "Bader_charges_and_volumes_in_r²SCAN": "N +0.38 e and 6.8 Å³; In +1.92 e and 12.6 Å³", "elastic_dipole_eV": {"r²SCAN": [15.4, 13.9, 15.7, 3.2, 3.0, 4.1], "HSE06": [16.0, 14.5, 16.3, 3.2, 3.0, 4.4], "PBEsol": [15.3, 13.6, 15.5, 3.0, 3.1, 3.9]}, "relaxation_volume_Å3": {"r²SCAN": 14.2, "HSE06": 14.6, "PBEsol": 14.9}, "relaxation_volume_with_the_Fermi_level_at_the_conduction_band_Å3": {"r²SCAN": 30.4, "HSE06": 32.4, "PBEsol": 30.8}}, "hop": {"largest_moves_between_its_ends": "O by (-0.1, 0.6, 0.0) Å", "barrier_eV": {"r²SCAN": 0.9, "HSE06": 0.99, "PBEsol": 0.86}, "migration_dipole_eV": {"r²SCAN": [-3.0, -4.5, -2.8, 3.2, 3.0, 4.1], "HSE06": [-3.0, -4.5, -2.7, 3.2, 3.0, 4.4], "PBEsol": [-2.8, -4.5, -2.6, 3.0, 3.1, 3.9]}, "migration_volume_Å3": {"r²SCAN": -3.2, "HSE06": -3.2, "PBEsol": -3.4}, "slopes_of_the_barrier": {"meV_per_%_of_biaxial_strain": {"(0 0 1)": {"r²SCAN": 47, "HSE06": 48, "PBEsol": 47}, "(0 1 0)": {"r²SCAN": 13, "HSE06": 14, "PBEsol": 9}, "(1 0 0)": {"r²SCAN": 43, "HSE06": 42, "PBEsol": 43}}, "meV_per_%_of_strain_under_uniaxial_stress": {"[1 1 0]": {"r²SCAN": -38, "HSE06": -42, "PBEsol": -35}, "[1 -1 0]": {"r²SCAN": 70, "HSE06": 75, "PBEsol": 67}, "[1 0 -1]": {"r²SCAN": 45, "HSE06": 44, "PBEsol": 45}, "[1 0 1]": {"r²SCAN": -36, "HSE06": -35, "PBEsol": -38}, "[0 1 -1]": {"r²SCAN": 57, "HSE06": 56, "PBEsol": 55}, "[0 1 1]": {"r²SCAN": -28, "HSE06": -28, "PBEsol": -26}}}, "classical_rates_with_an_assumed_prefactor_of_1e13_per_s": {"at_400_°C": {"log10_of_hops_per_s": {"r²SCAN": 6.3, "HSE06": 5.6, "PBEsol": 6.5}, "factor_at_1_GPa_of_pressure": {"r²SCAN": 1.4, "HSE06": 1.4, "PBEsol": 1.4}, "range_of_the_methods_in_decades": 1.0}}}, "agreement_of_the_methods": "Each of the defect's volumes and slopes has 3 methods. Of the 14 that aren't close to zero, they agree on every sign, and their range is a median 5% of the largest size.", "series_in_r²SCAN": {"hydrostatic_pressure": {"volume_change_%": [-1.5, 0.0, 1.5], "pressure_GPa": [2.63, 0.0, -2.44], "lowest_form": {"mean_distance_from_N_to_its_2_nearest_O_Å": [1.268, 1.267, 1.265]}, "saddle": {"mean_distance_from_N_to_its_2_nearest_O_Å": [1.359, 1.359, 1.359]}, "barrier_eV": [0.843, 0.897, 0.945]}, "biaxial_strain_on_(0 0 1)_unless_another_is_named": {"strain_%": [-2.0, -1.0, 0.0, 1.0, 2.0], "stress_GPa": [-5.35, -2.6, 0.0, 2.47, 4.81], "volume_change_per_unit_strain": 1.0, "lowest_form": {"plane": ["(0 0 1)", "(0 0 1)", null, "(0 1 0)", "(0 1 0)"], "mean_distance_from_N_to_its_2_nearest_O_Å": [1.267, 1.267, 1.267, 1.265, 1.263]}, "saddle": {"plane": ["(0 0 1)", "(0 0 1)", null, "(0 1 0)", "(0 1 0)"], "mean_distance_from_N_to_its_2_nearest_O_Å": [1.358, 1.359, 1.359, 1.358, 1.355]}, "barrier_eV": [0.874, 0.891, 0.897, 0.955, 1.02]}, "uniaxial_stress_along_[1 1 0]_unless_another_is_named": {"strain_%": [-1.0, 0.0, 1.0], "stress_GPa": [-1.76, 0.0, 1.7], "volume_change_per_unit_strain": 0.34, "lowest_form": {"direction": ["[1 1 0]", null, "[1 0 -1]"], "mean_distance_from_N_to_its_2_nearest_O_Å": [1.265, 1.267, 1.266]}, "saddle": {"direction": ["[1 -1 0]", null, "[1 1 0]"], "mean_distance_from_N_to_its_2_nearest_O_Å": [1.36, 1.359, 1.36]}, "barrier_eV": [0.85, 0.897, 0.875]}}, "run_times": ["r²SCAN relaxation and search for lower states of the perfect supercell, in the DFT code (160 atoms): 91 s on 16 vCPUs (AMD EPYC).", "r²SCAN relaxation and search for lower states, in the DFT code (161 atoms): 110 s on 16 vCPUs (AMD EPYC).", "r²SCAN relaxations and searches for lower states under strain of the perfect supercell, in the DFT code, 6 runs (160 atoms): 141 to 301 s each on 16 vCPUs (AMD EPYC).", "r²SCAN relaxations and searches for lower states under strain, in the DFT code (161 atoms): 859 s on 16 vCPUs (AMD EPYC).", "r²SCAN saddle search and search for lower states, in the DFT code (161 atoms): 437 s on 16 vCPUs (AMD EPYC).", "r²SCAN saddle searches and searches for lower states under strain, in the DFT code (161 atoms): 889 s on 16 vCPUs (AMD EPYC).", "HSE06 relaxation and search for lower states of the perfect supercell, in the DFT code (160 atoms): 33 s on one H200.", "HSE06 relaxation and search for lower states, in the DFT code (161 atoms): 46 s on one H100.", "HSE06 saddle search and search for lower states, in the DFT code (161 atoms): 99 s on one H100.", "PBEsol relaxation and search for lower states of the perfect supercell, in the DFT code (160 atoms): 94 s on 8 vCPUs (AMD EPYC).", "PBEsol relaxation and search for lower states, in the DFT code (161 atoms): 141 s on 8 vCPUs (AMD EPYC).", "PBEsol saddle search and search for lower states, in the DFT code (161 atoms): 255 s on 8 vCPUs (AMD EPYC)."]}